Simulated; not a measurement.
{"formula": "CsAc(CO3)2", "space_group": "C2/c", "property": "band gap", "method": {"name": "HSE06, without phonons or spin–orbit coupling, but for the values that name the coupling", "program": "dft"}, "notes": ["The change that spin–orbit coupling makes to the gap is from HSE06 made self-consistent with it.", "Coordinates of k are in the reciprocal axes of the conventional cell."], "structure": {"cell": {"a": 9.439, "b": 10.039, "c": 7.656, "beta": 112.68}, "sites": [["Cs", "4e", 0, 0.1162, 0.25], ["Ac", "4e", 0, 0.6094, 0.25], ["C", "8f", 0.2269, 0.3853, 0.2545], ["O", "8f", 0.093, 0.3878, 0.1143], ["O", "8f", 0.1781, 0.2084, 0.7312], ["O", "8f", 0.2423, 0.0208, 0.623]], "relaxed_in": "r²SCAN", "starting_structure": "a calculated one from the Alexandria database"}, "values": {"band_gap_eV": 6.42, "gap_type": "direct", "valence_top_at": "zone-boundary point k = (0, 1, 0)", "conduction_bottom_at": "zone-boundary point k = (0, 1, 0)", "least_direct_gap_eV": 6.42, "band_gap_with_spin_orbit_eV": 6.41, "gap_type_with_spin_orbit": "indirect, but nearly direct", "least_direct_gap_with_spin_orbit_eV": 6.43}, "ground_state": {"method": "r²SCAN", "program": "dft", "energy_above_hull_meV_per_atom": 0, "band_gap_eV": 5.2, "band_gap_with_spin_orbit_eV": 5.2, "magnetic_order": "none"}, "notes_on_the_results": {"notes": ["The valence bands are as high at a point near k = (0, 0.5, 0), to within 0.01 eV."], "on_the_method": {"known_error": "In our tests on 19 crystals other than halides to which it gave over 6 eV, HSE06 missed the measured gap, mostly an edge of absorption, by 0.65 eV on average, and was usually too narrow."}}, "run_times": {"this_property": ["HSE06 single point with band energies, 2 runs (20 atoms): 22 s (12 k-points, bands at 1 k-point) and 27 s (18 k-points, bands at 5 k-points) on 16 vCPUs (Intel Xeon).", "HSE06+SOC single point with band energies (20 atoms, 12 k-points, bands at 1 k-point): 5.7 min on 32 vCPUs (Intel Xeon).", "Together these used 3.2 vCPU-hours."]}}